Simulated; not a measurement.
{"formula": "SrRh6Sn3Si", "space_group": "P-6m2", "property": "optical response and colour of a metal", "method": {"name": "r²SCAN", "program": "dft", "known_error": "In our tests on 21 metals, its reflectance near 633 nm missed the measured one by 4 percentage points in the median, but by 19 to 28 in copper, TiN and AuAl₂, and in an earlier test by 38 in VN."}, "notes": ["The spectrum is that of independent particles, without local fields or spin–orbit coupling. The free electrons' damping isn't calculated, but taken as 0.1 eV. The transitions between bands are smeared by 0.1 eV, and their lifetimes, which would smooth peaks and dips, are left out.", "A reflectance is a flat surface's at normal incidence, and the colour is that of its mirror reflection in daylight. They and ε are means over polarisations. The film is free-standing and has that mean ε, and the sunlight is AM1.5G. The sphere is far smaller than the wavelength, and a value for a range is a mean over photon energy.", "The lowest plasmon is taken as the first energy at which ε₁ rises through zero with an ε₂ under 2, or under 5 if that zero is sharp. The strongest peak of energy loss can lie far higher. Over 8 eV ε₁ often grazes zero, so the plasmon can be many eV wide, and another zero could have counted. Its energy hasn't been tested against measurement."], "structure": {"cell": {"a": 7.486, "c": 3.955}, "sites": [["Sr", "1a", 0, 0, 0], ["Rh", "3j", 0.5208, 0.4792, 0], ["Rh", "3k", 0.2118, 0.7882, 0.5], ["Sn", "3k", 0.8037, 0.1963, 0.5], ["Si", "1c", "1/3", "2/3", 0]], "relaxed_in": "r²SCAN", "starting_structure": "a guess, made by putting other elements into another crystal's structure, and relaxing or resizing it with learned potentials"}, "values": {"unscreened_plasma_energy_of_free_electrons_eV": 3.19, "least_unscreened_plasma_energy_over_polarisations_eV": 2.97, "polarisation_of_plasmon_and_onset": "none, as they are those of the mean ε", "lowest_plasmon_eV": 15.74, "interband_onset_eV": null, "reflectance_percent": {"450 nm": 51, "550 nm": 54, "633 nm": 56, "650 nm": 56}, "permittivity_at_633_nm": {"ε1": -1.1, "ε2": 21}, "interband_ε2": {"0.5 eV": 56, "0.75 eV": 45, "1 eV": 35, "1.25 eV": 27, "1.5 eV": 25, "2 eV": 20, "3 eV": 13, "5 eV": 6.7}, "plasmonic_quality_−ε1/ε2_at_633_nm": 0.06, "colour_CIELAB": {"L*": 78, "a*": 1, "b*": 3, "C*": 3}, "sunlight_absorbed_by_an_opaque_piece_percent": 43, "daylight_through_a_10_nm_film_percent": 24, "width_of_hyperbolic_range_eV": 0.0, "absorption_of_a_small_sphere_in_water_um2_per_um3": {"400 to 700 nm": 16, "700 to 1350 nm": 5.0}, "mean_interband_ε2_from_800_to_2500_nm": 37}, "ground_state": {"method": "r²SCAN", "program": "dft", "energy_above_hull_meV_per_atom": 0, "magnetic_order": "none"}, "notes_on_the_results": {"notes": ["The free electrons' plasma energy is 3.19 eV (3.3 across c and 3.0 along c). The mean ε₁ first rises through zero at 0.91 eV, but with an ε₂ of 36 that is too damped to count as a plasmon. The lowest zero that is sharp, or has little loss, is the plasmon at 15.74 eV.", "The mean ε₂ of the transitions between bands is already over 1 at 0.3 eV, the lowest energy that is looked at, so no onset is given. A clear window, in which it stays under 1 just above the plasmon, is looked for only where the plasmon lies under 5 eV.", "At 633 nm, by axis, ε is −3.3 + 19i across c and 3.2 + 24i along c.", "The absorption of a small sphere of it in water has no strong, clear peak between 0.5 and 5 eV, but rises to 65 μm² per μm³ by 5 eV. The sphere's plasmon needs ε₁ near −3.5 and a small ε₂.", "From 0.44 eV to 2.16 eV, ε₁ is negative for one polarisation and positive for another, and that is the widest of several such stretches. But to count as hyperbolic it has to be larger in size than ε₂ in both, and no such range is 0.05 eV wide. Within that stretch it comes nearest at 0.81 eV, where ε is −11 + 47i across c and 7.4 + 31i along c."]}, "run_times": {"this_property": ["r²SCAN single point with independent-particle optics (11 atoms, 396 k-points, 173 bands, k·p interpolation between the k-points): 2.3 min on 4 vCPUs (AMD EPYC)."]}}